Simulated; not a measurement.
{"formula": "Zn(N3)2", "space_group": "P2_1/c", "property": "lattice thermal conductivity", "of": {"temperature_K": 300}, "method": {"name": "the phonons' Boltzmann equation with three-phonon, four-phonon and isotope scattering, and wave-like tunnelling between branches, on forces from r²SCAN+rVV10", "program": "The DFT code, phono3py 4.13 and FourPhonon 1.3, with our own scripts for the force constants", "known_error": "In our tests near 300 K, some in PBEsol, crystals that were too anharmonic for this method or had imaginary modes came out at 0.3 to 4 times the measured value."}, "notes": ["An element's sites are numbered in the order in which the structure lists them.", "Wavevectors q are in the reciprocal axes of the conventional cell.", "The remaining notes are on the crystal's structure and ground state.", "r²SCAN makes azides too stable beside N₂. So an azide can seem stable though the real one would release energy by giving off N₂.", "The gap in r²SCAN+rVV10 is typically 20 to 30% too narrow, by our tests."], "caution": "Some of these results are doubtful; see the notes after them.", "values": {"conductivity_W_per_m_K": null}, "structure": {"cell": {"a": 3.433, "b": 16.053, "c": 7.275, "beta": 111.31}, "sites": [["Zn", "4e", 0.0558, 0.0847, 0.1026], ["N", "4e", 0.1604, 0.5378, 0.6741], ["N", "4e", 0.1965, 0.74, 0.6392], ["N", "4e", 0.2962, 0.7016, 0.2324], ["N", "4e", 0.3633, 0.0961, 0.5355], ["N", "4e", 0.3938, 0.6386, 0.3318], ["N", "4e", 0.4065, 0.5677, 0.8233]], "relaxed_in": "r²SCAN+rVV10", "starting_structure": "a calculated one from the Materials Project"}, "ground_state": {"method": "r²SCAN+rVV10", "program": "dft", "energy_above_hull_meV_per_atom": 405, "magnetic_order": "none"}, "notes_on_the_results": {"notes": ["The conductivity isn't settled, since the calculation gives its phonons a mean width of 38.5% of their frequencies, counting none as over 100%, which is too wide for the method, whose limit is 8%. That width may be the method's error, since the crystal has stiff bonds, with phonons up to 2273 cm⁻¹, and where such bonds swing, as in a molecular ion, this method can overstate four-phonon scattering. Without four-phonon scattering, whose calculated rates are unsure once they are so high, the mean width would be 5.1%. The fitted force constants give no imaginary phonon.", "Much of the heat would pass by tunnelling between modes, which this method overestimates in a crystal of weakly bound layers, chains or molecules. The solution itself came to 0.74 W/(m K), as a mean over directions. That and the figures below may be far off, and count as no values. In our tests, crystals that were too anharmonic mostly came out at 0.4 to 0.9 times their measured conductivities, but CuI at 4 times. The force constants were fitted to the forces in 70 randomly displaced supercells, with Born charges found by perturbation theory with r²SCAN.", "By direction, the solution came to 0.45 W/(m K) along a, 0.86 along b and 0.70 along c, and its principal values are 0.37, 0.86 and 0.99. The lowest lies 22° from a. The lowest isn't settled, since much of it is tunnelling between modes, which this method overestimates across weakly bound layers or chains. The middle principal value, 0.86, may be too high, since 89% of it is tunnelling between modes, which this method overestimates across weakly bound chains or molecules.", "The heat capacity is 2.06 MJ/(m³ K). In displacements as large as classical thermal motion's, the cubic forces are 17% of the harmonic ones. The strongest bonds set that figure, which says little of a loosely held atom. Over all the modes, most of which carry little heat, the phonons' widths are on average 38.5% of their frequencies, and would be 5.1% without four-phonon scattering. Four-phonon collisions make 65% of the scattering of those that carry the heat.", "Half of the heat is carried by phonons below 39 cm⁻¹, and nine tenths below 195, in a spectrum that reaches 2273 and whose widest gap runs from 1386 to 2182. Half is carried by free paths of over 1.8 nm, in modes that hold 0.72% of the heat capacity. Half is carried by phonons that are faster than 1.8 km/s, and half by those that live longer than 0.84 ps. These medians follow whichever modes still carry the heat, so more scattering can raise them.", "By frequency, in steps of 50 cm⁻¹ from zero, the shares of the heat are 61, 17, 6, 6, 1 and 6%, with 3% above 300. By branch, counted from the lowest at each wavevector, the first 6 carry 19, 26, 9, 6, 3 and 2%, and the other 78 together 35%.", "These are the 8 modes with the largest shares of the heat on this mesh of 195 wavevectors, each with its number of equivalent wavevectors, its frequency, speed and lifetime, and their joint share: branch 1 at q = (0, 1/3, 0), ×2, 13 cm⁻¹, 1.8 km/s, 12 ps, 5.3%; branch 2 at q = (1/13, 0, 0), ×2, 17 cm⁻¹, 2.2 km/s, 7.0 ps, 5.0%; branch 2 at q = (0, 1/3, 0), ×2, 19 cm⁻¹, 2.6 km/s, 5.4 ps, 4.9%; branch 2 at q = (1/13, 0, −1/5), ×2, 20 cm⁻¹, 2.2 km/s, 5.8 ps, 4.8%; branch 1 at q = (1/13, 0, 0), ×2, 15 cm⁻¹, 2.1 km/s, 6.5 ps, 4.1%; branch 1 at q = (1/13, 1/3, 0), ×4, 20 cm⁻¹, 2.2 km/s, 2.5 ps, 3.1%; branch 2 at q = (1/13, 1/3, 0), ×4, 27 cm⁻¹, 2.2 km/s, 2.1 ps, 2.7%; branch 2 at q = (0, 0, 1/5), ×2, 23 cm⁻¹, 1.9 km/s, 3.0 ps, 1.9%. The modes nearest Γ also stand for the longer waves that the mesh misses, so their shares, and those of the lowest frequencies, depend on the mesh. The four-phonon rates are sampled at random, so the lifetime and share of a mode that is scattered mostly that way can be far off.", "It would be 77% higher without four-phonon scattering, the same with one isotope of each element, and the same by relaxation times, which treat every collision as resisting the flow. Tunnelling between modes gives 81% of it, or 0.60 W/(m K), which is left out of the shares of the heat above. Our own correction for the longest sound waves, which phono3py's mesh samples poorly, gives 3% of the conductivity. In grains of 100 nm, whose walls scatter every phonon, it is 0.73 W/(m K), or 99% as much. Of the heat in those grains, tunnelling aside, half is carried below 40 cm⁻¹ and nine tenths below 217, and the lowest three branches carry 52%. Tunnelling isn't calculated again for the mean values without four-phonon scattering, with one isotope of each element and in grains, but is held at 0.60 W/(m K).", "By the fitted force constants, the lowest optical mode at Γ is 35 cm⁻¹, moving the atoms mostly along a, with 52% of its kinetic energy on N (12% on N4 and 11% on N6) and 48% on Zn; and the lowest mode of the waves that double the cell, at q = (0, 1/2, 0), is 19 cm⁻¹, moving the atoms mostly along a, with 55% of its kinetic energy on N and 45% on Zn. Under 40 cm⁻¹ the fit can be off by tens of cm⁻¹, and can hide a weak instability.", "At 300 K its phonons are strongly damped. Heat then also shifts their frequencies, which is left out, and can change the value by a third or more. The widths and the four-phonon share may be too high, and the conductivity too low, since the crystal has stiff bonds, with phonons up to 2273 cm⁻¹, and where such bonds swing, as in a molecular ion, this method can overstate four-phonon scattering.", "In its harmonic spectrum, by frozen waves, a mode at Γ or on the zone's boundary is too soft, beside the calculation's noise, to be sure of its frequency or that it's real."]}, "run_times": {"this_property": ["Drawing of randomly displaced supercells: 3 s on 4 vCPUs (AMD EPYC).", "r²SCAN+rVV10 single point, 13 runs: from 9 s (84 atoms, 4 k-points) to 67 s (140 atoms, 2 k-points) on 4 vCPUs, summing to 6.8 min.", "r²SCAN+rVV10 single point, 56 runs: from 6 s (112 atoms, 2 k-points) to 41 s (140 atoms, 4 k-points) on 16 vCPUs, summing to 14 min.", "r²SCAN+rVV10 single point, 5 runs: from 3 s (84 atoms, 12 k-points) to 3 s (140 atoms, 4 k-points) on one H100 GPU, summing to 15 s.", "r²SCAN DFPT permittivity and Born charges with their ground state (28 atoms, 28 k-points, further k-points of its own for the field's response): 14 s on 16 vCPUs (AMD EPYC).", "phono3py and FourPhonon, phonon Boltzmann transport with three-phonon scattering and randomly sampled four-phonon processes, after a fit of force constants to given forces (28 atoms, 195 three-phonon q-points): 21 min on 16 vCPUs (AMD EPYC).", "Together these used 9.9 vCPU-hours and 15 s of an H100."]}}